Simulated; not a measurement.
{"formula": "Sc3Pd2Zn9", "space_group": "Immm", "property": "relaxed structure and formation energy", "method": {"name": "r²SCAN", "program": "dft", "known_error": "On alloys and other crystals with few anions or none in our tests, it missed measured formation enthalpies by 0.05 eV per atom and volumes by 1.5% on average. Its competing phases and elements may have used any of our builds. Put on one zero, their energies agreed within 0.13 meV per atom in nine of ten, but about one magnetic run in fifty ended in another state."}, "notes": ["The hull is built from a list of measured and predicted phases of these elements, in the same method. Most of those were relaxed by a learned potential and then loosely by DFT, which in a few left the potential's cell as it was.", "In our tests the cohesive energies of 22 transition metals missed by 0.4 eV per atom on average, and a compound carries its elements' errors in proportion.", "The states at the Fermi level are averaged over about 0.1 eV.", "A label such as Sc1 counts that element's sites, in the structure's order.", "The formation energy is relative to hcp Sc (ferromagnetic in r²SCAN, unlike the real metal; the moments lower that metal by about 40 meV per Sc atom), fcc Pd (ferromagnetic in r²SCAN, unlike the real metal; the moments lower that metal by about 10 meV per Pd atom) and hcp Zn.", "Our list of phases has no other structure of this formula, so none was compared."], "structure": {"cell": {"a": 4.228, "b": 8.553, "c": 12.444}, "sites": [["Sc", "2a", 0, 0, 0], ["Sc", "4i", 0, 0, 0.3003], ["Pd", "4h", 0, 0.183, 0.5], ["Zn", "2d", 0.5, 0, 0.5], ["Zn", "8l", 0, 0.2791, 0.1322], ["Zn", "8l", 0, 0.3594, 0.3328]], "relaxed_in": "r²SCAN", "before_relaxation": {"source": "a calculated one from the Alexandria database", "space_group": "Immm", "cell": {"a": 4.289, "b": 9.349, "c": 11.628}, "sites": [["Sc", "2a", 0, 0, 0], ["Sc", "4i", 0, 0, 0.2933], ["Pd", "4h", 0, 0.161, 0.5], ["Zn", "2d", 0.5, 0, 0.5], ["Zn", "8l", 0, 0.2749, 0.1376], ["Zn", "8l", 0, 0.3692, 0.3519]]}}, "values": {"formation_energy_eV_per_atom": -0.439, "energy_above_hull_meV_per_atom": 22, "cohesive_energy_eV_per_atom": 2.83, "band_gap_eV": 0.0, "states_at_fermi_level_per_eV_per_atom": 0.51, "unenhanced_sommerfeld_coefficient_mJ_per_K2_per_mol_of_atoms": 1.2, "density_g_per_cm3": 6.91, "volume_Å3_per_atom": 16.07, "magnetic_order": "none", "dimensions_of_bonding": 3, "is_polar": false, "nearest_neighbours_Å": {"Zn–Zn": 2.41, "Pd–Zn": 2.57, "Sc–Zn": 2.9, "Sc–Pd": 2.94}, "neighbours": {"Sc1": "12 Zn (4 at 2.90 and 8 at 3.20 Å) and 4 Pd at 3.44 Å", "Sc2": "2 Pd at 2.94 Å and 14 Zn at 2.94 to 3.26 Å", "Pd": "8 Zn (2 at 2.57, 2 at 2.63 and 4 at 2.70 Å), 4 Sc (2 at 2.94 and 2 at 3.44 Å) and 1 Pd at 3.13 Å", "Zn1": "4 Zn at 2.51 Å, 4 Pd at 2.63 Å and 4 Sc at 3.26 Å", "Zn2": "4 Zn (2 at 2.46, 1 at 2.51 and 1 at 2.59 Å), 2 Pd at 2.70 Å and 4 Sc (1 at 2.90, 2 at 2.96 and 1 at 3.17 Å)", "Zn3": "4 Zn (1 at 2.41, 2 at 2.46 and 1 at 2.59 Å), 1 Pd at 2.57 Å and 5 Sc (2 at 2.94, 1 at 3.10 and 2 at 3.20 Å)"}, "shortest_distances_of_other_pairs_Å": {"Sc–Sc": 3.74}, "lowest_mixture_of_other_formulas": [{"formula": "ScZn3", "space_group": "Pnma", "share_of_atoms": 0.514, "formation_energy_eV_per_atom": -0.359, "structure_is_by_analogy": true}, {"formula": "ScPdZn", "space_group": "Cmcm", "share_of_atoms": 0.257, "formation_energy_eV_per_atom": -0.739, "structure_is_from": "the Materials Project"}, {"formula": "PdZn3", "space_group": "I4/mmm", "share_of_atoms": 0.229, "formation_energy_eV_per_atom": -0.376, "structure_is_from": "the Materials Project"}], "energy_above_that_mixture_meV_per_atom": 22}, "notes_on_the_results": {"notes": ["DFT reaches this structure both by itself and after a learned potential has taken the relaxation's first steps. No distortion of lower symmetry was looked for, except any that an order of spins or orbitals brings, so the crystal may be unstable against one.", "No lower state came from starting with parallel or opposed spins."]}, "run_times": {"relaxation_and_ground_state": ["The learned potential PET-MAD, first guess at the structure, which DFT may not use (14 atoms): 11 s on 4 vCPUs (AMD EPYC).", "r²SCAN single point, 10 runs (14 atoms): from 15 s (144 k-points, light settings) to 43 s (135 k-points, spin-polarised, light settings) on 4 vCPUs (AMD EPYC), summing to 4.1 min.", "r²SCAN single point, 4 runs: from 12 s (14 atoms, 400 k-points) to 26 s (28 atoms, 96 k-points, spin-polarised, light settings) on 16 vCPUs (AMD EPYC), summing to 79 s.", "r²SCAN relaxation, 3 runs (14 atoms): from 8 s (80 k-points, 3 steps) to 12 s (81 k-points, 8 steps) on 16 vCPUs (AMD EPYC), summing to 31 s.", "r²SCAN single point with band energies (14 atoms, 288 k-points, bands at 193 k-points): 16 s on 16 vCPUs (AMD EPYC).", "Together these used 51 vCPU-minutes."]}}